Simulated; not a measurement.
{"formula": "WMo3S8", "space_group": "P-6m2", "property": "surface energy and band edges", "of": {"face": "(0 0 0 1)", "terminations": ["S, with Mo at 1.56 Å, S at 3.11 Å, S at 6.22 Å, Mo at 7.77 Å, S at 9.33 Å, S at 12.44 Å and W at 14.00 Å beneath it as cut", "S, with Mo at 1.56 Å, S at 3.11 Å, S at 6.23 Å and W at 7.79 Å beneath it as cut"]}, "method": {"name": "r²SCAN+rVV10 on a slab, with HSE06 for the band edges that are marked so", "program": "dft", "known_error": "In our tests on ten faces, ionisation energies were on average 0.4 eV off in HSE06 and 0.8 in r²SCAN, and up to 1.1 and 1.7 too low (MgO), and seven faces' affinities 0.3 and 0.4 eV off on average, and up to 0.9 and 1.2; the surface energy is untested."}, "notes": ["Layers, chains or molecules can stay where they began, with forces under the limit, so the outer atoms' moves are unsure.", "The cut breaks no bond between nearest neighbours.", "The slab's two sides differ, so its energy and stress are their means, and any pair of numbers is in the order of the terminations.", "The slab is bare and stoichiometric. A learned potential (PET-OMat) chose its cut, and r²SCAN+rVV10 relaxed it from the crystal's own positions, with its middle held. A reconstruction may have been missed.", "The values leave out spin–orbit coupling."], "caution": "The crystal's structure or ground state is in some doubt; see the notes after the results.", "structure": {"cell": {"a": 3.172, "c": 24.897}, "sites": [["W", "1a", 0, 0, 0], ["Mo", "1b", 0, 0, 0.5], ["Mo", "2h", "1/3", "2/3", 0.2503], ["S", "2g", 0, 0, 0.1878], ["S", "2g", 0, 0, 0.3128], ["S", "2h", "1/3", "2/3", 0.0627], ["S", "2h", "1/3", "2/3", 0.4375]], "relaxed_in": "r²SCAN+rVV10", "starting_structure": "a calculated one from the Alexandria database", "slab": {"atoms": 24, "thickness_A": 49.8, "surface_cell": {"a": 3.17, "b": 3.17, "gamma": 120.0}}}, "values": {"mean_surface_energy_J_per_m2": 0.2, "cleavage_energy_meV_per_A2": 24.7, "ionisation_energy_eV": [5.43, 5.42], "electron_affinity_eV": [4.43, 4.43], "ionisation_energy_hse06_eV": [5.63, 5.63], "electron_affinity_hse06_eV": [4.23, 4.23], "mean_tensile_surface_stress_averaged_over_directions_N_per_m": 0.0, "outer_atoms_move_out_from_slab_middle_A": [{"S": 0.0}, {"S": 0.0}]}, "ground_state": {"method": "r²SCAN+rVV10", "program": "dft", "energy_above_hull_meV_per_atom": 0, "magnetic_order": "none"}, "notes_on_the_results": {"notes": ["Another cut of this face gives 0.2 J/m², as the mean of its two sides.", "The remaining notes are on the crystal's structure and ground state.", "The crystal's relaxation began in space group P3m1 with 12 atoms in the primitive cell, and ended within 0.03 Å of the higher symmetry of space group P-6m2.", "At its size, the gap in r²SCAN+rVV10 is typically 20 to 40% too narrow, by our tests, and can be under half the real one."]}, "run_times": {"this_property": ["The learned potential PET-OMat, first guess at the structure, which DFT may not use (12 atoms): 9 s on 4 vCPUs (AMD EPYC).", "The learned potential PET-OMat, screening and relaxations of candidate slabs, 2 runs: 1.7 min (at most 200 atoms, 1 face) and 4.3 min (at most 128 atoms, 14 faces) on 16 vCPUs (Intel Xeon).", "r²SCAN+rVV10 single point, 9 runs: from 6 s (12 atoms, 16 k-points, cell with vacuum) to 25 s (24 atoms, 49 k-points, cell with vacuum) on 4 vCPUs (AMD EPYC), summing to 2.2 min.", "r²SCAN+rVV10 relaxation in a fixed cell, 2 runs (12 atoms, 36 k-points, cell with vacuum, 2 steps): 10 to 11 s each on 4 vCPUs (AMD EPYC).", "r²SCAN+rVV10 relaxation in a fixed cell, 2 runs (24 atoms, 36 k-points, cell with vacuum, 2 steps): 6 to 11 s each on 16 vCPUs (AMD EPYC).", "r²SCAN+rVV10 single point with band energies, 2 runs (24 atoms, 49 k-points, bands at 19 k-points, cell with vacuum): 15 to 16 s each on 16 vCPUs (AMD EPYC).", "r²SCAN+rVV10 single point with band energies, 2 runs (12 atoms, bands at 1 k-point): 6 s (49 k-points) and 16 s (162 k-points) on 4 vCPUs (AMD EPYC).", "HSE06 single point with band energies (12 atoms, 162 k-points, bands at 1 k-point): 74 s on 16 vCPUs (AMD EPYC).", "HSE06 single point, 2 runs (12 atoms, 16 k-points, cell with vacuum): 21 to 23 s each on 16 vCPUs (AMD EPYC).", "Together these used 2.5 vCPU-hours.", "These runs were for 2 cuts of its faces together."]}}